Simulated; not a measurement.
{"formula": "NpPO4", "space_group": "P2_1/c", "property": "Mössbauer parameters", "of": {"nucleus": "237Np"}, "method": {"name": "r²SCAN", "program": "dft", "known_error": "In our tests its isomer shifts missed 6 measured ones by 6 mm/s on average, of a range of 92."}, "notes": ["The parameters are for atoms at rest. They are calculated with harder PAW data than usual. Velocities are for the γ ray of 59.54 keV. They are calculated without the U, on the structure and in the magnetic order that r²SCAN+U gave. The coupling is eQVzz, for the ground level's tabulated quadrupole moment Q of +3886 mb (Stone, IAEA, INDC(NDS)-0833, 2021).", "The isomer shift is against NpAl₂, from the density at the nucleus by a straight line that is fitted to the measured shifts of 6 sites. So few sites, of which only one is in a metal, make the known error itself unsure. The one of Np(VI) was missed by 16 mm/s when it was left out of the fit. We haven't compared this nucleus's calculated couplings with measured ones.", "Spin–orbit coupling is left out, which can move the gradients at and beside Np. In our tests it moved some heavy elements' by next to nothing, and Bi's in Bi₂Se₃ by over half.", "The gradients are those of the magnetic state, whose order, uneven filling of the orbitals or slight distortion can give a site a gradient or an asymmetry that the structure's symmetry forbids.", "The line was fitted to shifts from −57 to +35 mm/s, so one outside that range may be further off.", "The remaining notes are on the crystal's structure and ground state.", "The ground state's moments on neptunium are the spins alone, without the orbital moments that spin–orbit coupling brings. The real moments on neptunium, and their order, may be quite different, or they may vanish.", "With spin–orbit coupling a gap in r²SCAN+U is usually too narrow, so it needn't be nearer the real one than the gap without.", "r²SCAN+U can choose the wrong magnetic order, or give one to a crystal that really has none."], "caution": "The crystal's structure or ground state is in some doubt; see the notes after the results.", "values": {"sites": {"Np": {"isomer_shift_mm_per_s": 37, "quadrupole_coupling_mm_per_s": null}}}, "structure": {"cell": {"a": 6.476, "b": 7.042, "c": 8.22, "beta": 126.42}, "sites": [["Np", "4e", 0.1828, 0.1641, 0.2833], ["P", "4e", 0.3073, 0.6641, 0.1946], ["O", "4e", 0.1154, 0.6682, 0.6174], ["O", "4e", 0.1959, 0.5072, 0.252], ["O", "4e", 0.3299, 0.6061, 0.0251], ["O", "4e", 0.4173, 0.2162, 0.1287]], "relaxed_in": "r²SCAN+U (U = 1 eV on Np)", "starting_structure": "a guess, made by putting other elements into another crystal's structure, and relaxing or resizing it with learned potentials"}, "ground_state": {"method": "r²SCAN+U", "program": "dft", "energy_above_hull_meV_per_atom": 0, "magnetic_order": "ferrimagnetic", "kind_of_order_is_decided_in_this_method": false}, "notes_on_the_results": {"notes": ["At Np the calculation gives a quadrupole coupling eQVzz of +48.77 mm/s, from Vzz = +24.9 at 70° to its shortest bond (to O) and η = 0.50, with Vzz in 10²¹ V/m².", "No quadrupole coupling is given as a value, since the f shell may be partly filled, and this calculation can't be relied on for which of its orbitals are filled.", "No hyperfine field is given, since at Np it usually comes mostly from the 5f electrons' orbital moment, which needs spin–orbit coupling.", "The remaining notes are on the crystal's structure and ground state.", "The magnetic order is undecided, since the lowest states are too close to rank with confidence.", "The gap depends on the order: in r²SCAN+U and on the same k-points, another state, with opposed spins and no net moment, has a gap that is 0.08 eV wider.", "The electrons with a U may settle in several states, and this is the lowest that a search found in this cell."]}, "run_times": {"this_property": ["r²SCAN single point, 2 runs (24 atoms, spin-polarised): 63 s (36 k-points) and 2.3 min (126 k-points) on 16 vCPUs (Intel Xeon).", "r²SCAN single point with electric field gradients (24 atoms, 126 k-points, spin-polarised, 800 eV cutoff): 3.6 min on 16 vCPUs (Intel Xeon).", "Together these used 1.9 vCPU-hours."]}}